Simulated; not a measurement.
{"formula": "C18H14ClNO2", "space_group": "P2_1", "property": "spin–orbit splittings at the band edges", "method": {"name": "r²SCAN with spin–orbit coupling", "program": "dft", "known_error": "In our tests on 11 semiconductors with no atom heavier than tellurium, r²SCAN's split-off energies were typically 5% under the measured ones (in Carrier and Wei, arXiv:cond-mat/0403409), while its gaps are usually too narrow, and its spin splittings have had only one test against measurement (Sakano et al., arXiv:1205.3005)."}, "notes": ["The bands, and so the gap, were made self-consistent with spin–orbit coupling, with no atom moved.", "Coordinates of k are in the reciprocal axes of the conventional cell.", "The remaining notes are on the crystal's structure and ground state.", "In a crystal of molecules, the gap in r²SCAN+rVV10 was typically 35 to 45% narrower than by G₀W₀ in our tests."], "structure": {"cell": {"a": 11.795, "b": 5.063, "c": 12.126, "beta": 94.8}, "sites": [["C", "2a", 0.0533, 0, 0.2877], ["C", "2a", 0.0595, 0.8133, 0.3703], ["C", "2a", 0.1245, 0.2304, 0.1285], ["C", "2a", 0.1395, 0.0249, 0.2147], ["C", "2a", 0.1533, 0.6425, 0.3827], ["C", "2a", 0.1779, 0.3034, 0.9282], ["C", "2a", 0.1987, 0.5546, 0.9876], ["C", "2a", 0.2112, 0.9729, 0.7858], ["C", "2a", 0.2178, 0.3046, 0.0568], ["C", "2a", 0.2316, 0.8501, 0.2278], ["C", "2a", 0.2395, 0.6606, 0.3107], ["C", "2a", 0.2473, 0.292, 0.4839], ["C", "2a", 0.2518, 0.1911, 0.8478], ["C", "2a", 0.2767, 0.8529, 0.7103], ["C", "2a", 0.3343, 0.246, 0.0867], ["C", "2a", 0.3595, 0.2909, 0.8314], ["C", "2a", 0.3836, 0.9558, 0.6962], ["C", "2a", 0.4254, 0.1745, 0.7553], ["H", "2a", -0.0058, 0.7985, 0.4277], ["H", "2a", 0.0183, 0.6341, 0.721], ["H", "2a", 0.0896, 0.2412, 0.9171], ["H", "2a", 0.1249, 0.6684, 0.0059], ["H", "2a", 0.1275, 0.897, 0.7991], ["H", "2a", 0.2259, 0.1621, 0.5504], ["H", "2a", 0.2587, 0.1765, 0.4097], ["H", "2a", 0.2451, 0.6834, 0.6626], ["H", "2a", 0.2751, 0.664, 0.9737], ["H", "2a", 0.2989, 0.8573, 0.1726], ["H", "2a", 0.3122, 0.5295, 0.3188], ["H", "2a", 0.3249, 0.4014, 0.5091], ["H", "2a", 0.3944, 0.4607, 0.8767], ["H", "2a", 0.5082, 0.2551, 0.7421], ["O", "2a", 0.0332, 0.3447, 0.1104], ["O", "2a", 0.1529, 0.4687, 0.4664], ["N", "2a", 0.4302, 0.2074, 0.1086], ["Cl", "2a", 0.4652, 0.8102, 0.5997]], "relaxed_in": "r²SCAN+rVV10", "starting_structure": "a measured one from the Crystallography Open Database"}, "values": {"r²SCAN_gap_without_the_coupling_eV": 3.11, "r²SCAN_gap_with_the_coupling_eV": 3.11, "valence_top_at": "near k = (0.5, 0.46, 0)", "conduction_bottom_at": "zone-boundary point k = (0.5, 0, −0.5)", "valence_spin_splitting_meV": 1, "conduction_spin_splitting_meV": 0, "conduction_spin_splitting_coefficient_α_eV_Å": "under 0.05"}, "ground_state": {"method": "r²SCAN+rVV10", "program": "dft", "energy_above_hull_meV_per_atom": 287, "magnetic_order": "none"}, "notes_on_the_results": {"notes": ["Without the coupling, neither edge is a threefold level that lies clear of the other bands, so no split-off energy is given.", "Spins at the valence edge: the band's two branches lie within 1 meV of each other. The edge lies 0.052 Å⁻¹ from the zone-boundary point k = (0.5, 0.5, 0), where time reversal makes them meet, and 2.3 meV higher than the band there. That is more than the splitting, so the edge has been moved by something else, and no linear coefficient describes it.", "Spins at the conduction edge: the band's two branches lie within 1 meV of each other. Near the zone-boundary point k = (0.5, 0, −0.5) they have no splitting that is linear in k, or one with a coefficient under 0.05 eV Å.", "The remaining notes are on the crystal's structure and ground state.", "Its volume ends 7% smaller than in the measured structure from which it began. The calculation leaves out thermal and zero-point expansion."]}, "run_times": {"this_property": ["r²SCAN single point, 2 runs (72 atoms): 16 s (12 k-points) and 44 s (60 k-points) on 16 vCPUs (Intel Xeon).", "r²SCAN single point with band energies, 3 runs (72 atoms, 12 k-points): from 36 s (bands at 23 k-points) to 77 s (bands at 63 k-points) on 16 vCPUs (Intel Xeon), summing to 2.9 min.", "r²SCAN+SOC single point with band energies (72 atoms, 12 k-points, with a search for the band edges over many further k-points): 6.4 min on 16 vCPUs (Intel Xeon).", "Together these used 2.7 vCPU-hours."]}}